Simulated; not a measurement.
{"formula": "BaRhSn", "space_group": "P2_13", "property": "Bader charges", "method": {"name": "r²SCAN, with Bader's analysis of the density", "program": "our DFT code", "known_error": "In our tests on over 100 crystals, our DFT code's and VASP's mean charges of an element differed by 0.01 e in the median, and by about 0.3 e at most, in perchlorates, where our DFT code's match a calculation with all the electrons."}, "notes": ["A Bader charge is not an oxidation state: in a salt it's usually smaller, and in an alloy it also counts how the atoms share the space.", "Our own script averages the atoms' charges, and gives any maximum of the density on a bond between two like atoms of a non-metal or metalloid to those atoms.", "Electrons between the atoms, as in an electride, count as an atom's unless the density has a maximum there.", "The values leave out spin–orbit coupling."], "values": {"mean_charges_e": {"Ba": 1.26, "Rh": -1.14, "Sn": -0.12}, "mean_basin_volumes_Å3": {"Ba": 29.7, "Rh": 28.9, "Sn": 31.2}}, "structure": {"cell": {"a": 7.11}, "sites": [["Ba", "4a", 0.0863, 0.0863, 0.0863], ["Rh", "4a", 0.8328, 0.8328, 0.8328], ["Sn", "4a", 0.4053, 0.4053, 0.4053]], "relaxed_in": "r²SCAN", "starting_structure": "a calculated one from the Alexandria database"}, "ground_state": {"method": "r²SCAN", "program": "our DFT code", "energy_above_hull_meV_per_atom": 31, "magnetic_order": "none"}, "notes_on_the_results": {"notes": ["The remaining notes are on the crystal's structure and ground state.", "The crystal lies 31 meV per atom above another structure of this formula, one from OQMD in space group P2_1/c."]}, "run_times": {"this_property": ["Our DFT code, r²SCAN single point with Bader charges (12 atoms, 250 k-points): 37 s on 4 vCPUs (Intel Xeon)."]}}